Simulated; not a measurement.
{"formula": "Ti2Al4C5", "space_group": "R-3m", "property": "orbital make-up of the electronic states", "method": {"name": "r²SCAN, with Löwdin's projections of the states", "program": "our DFT code", "known_error": "In our tests on 61 crystals, our DFT code and VASP agreed within 0.05 eV on a centre and 1 point on a share nine times in ten, but another choice of orbitals often changes a share by 10 to 60% of itself, and typically moves a centre by 0.1 eV, or by 0.3 for an early metal's d and 0.7 for a metal's p."}, "notes": ["Our DFT code projects the states on free atoms' orbitals, made orthogonal by Löwdin's method, and our own script averages over energy, so counts and shares are approximate.", "A shell's centre is the mean energy of the middle 80% of its filled states, over all its element's atoms, and its marks are the means around their 10% and 90% points. Its count includes its share of the bonds, so a formally empty shell has one too.", "Energies are from the Fermi level, and states are counted down to −17 eV. A shell may have gaps between its marks, so its centre is a mean and needn't be a level. Weight in a distant band can pull a mark far out, and the centre too.", "Densities of states are of both spins, and are converged to about 5%, except beside narrow peaks and in dips. Those at the Fermi level are averaged over about 0.1 eV, so beside a steep edge they take in its tail.", "The rest of the states lies in shells that aren't named, such as most elements' outer s, or in no orbital, as between the atoms. Most metals' empty p shells aren't projected on, so their neighbours' counts and shares take in part of that weight."], "structure": {"cell": {"a": 3.244, "c": 39.567}, "sites": [["Ti", "6c", 0, 0, 0.364], ["Al", "6c", 0, 0, 0.0856], ["Al", "6c", 0, 0, 0.1902], ["C", "3a", 0, 0, 0], ["C", "6c", 0, 0, 0.1345], ["C", "6c", 0, 0, 0.2706]], "relaxed_in": "r²SCAN", "starting_structure": "a calculated one from the Alexandria database"}, "values": {"filled_shells": {"Ti 3d": {"electrons_per_atom": 2.6, "centre_eV": -3.2, "lower_mark_eV": null, "upper_mark_eV": -1.1}, "Al 3p": {"electrons_per_atom": 1.5, "centre_eV": null, "lower_mark_eV": null, "upper_mark_eV": -1.6}, "C 2p": {"electrons_per_atom": 3.7, "centre_eV": -2.99, "lower_mark_eV": -5.7, "upper_mark_eV": -0.9}}, "states_at_the_fermi_level_per_eV_per_atom": 0.18, "mean_states_per_eV_per_atom_in_ranges_from_the_fermi_level": {"−1.5 to 0 eV": 0.33, "−0.3 to 0 eV": 0.2, "0 to 0.3 eV": 0.15, "0 to 1.5 eV": 0.16}, "shares_at_the_fermi_level_percent": {"C 2p": 60, "Ti 3d": 32, "Al 3p": 3, "the rest": 5}, "states_at_the_fermi_level_per_eV_per_atom_of_its_element": {"Ti 3d": 0.31, "Al 3p": 0.016, "C 2p": 0.24}}, "ground_state": {"method": "r²SCAN", "program": "our DFT code", "energy_above_hull_meV_per_atom": 74, "magnetic_order": "none"}, "notes_on_the_results": {"notes": ["Part of Al 3p lies far down, among the s bands, which pull its lower mark down to −12.2 eV, and can pull its centre too, which comes out at −6.49 eV, so neither is given as a value.", "Part of Ti 3d lies far down, among the s bands, which pull its lower mark down to −8.1 eV, so that isn't given as a value.", "Within 1.5 eV of the Fermi level the density of states, per eV and atom and averaged over about 0.1 eV, is highest (0.59) at the lower end of that range. Within 1.5 eV of the Fermi level it is lowest (0.10) at +1.05 eV."]}, "run_times": {"this_property": ["Our DFT code, r²SCAN single point with density of states (11 atoms, 13×13×13 k-mesh, 23×23×23 k-mesh for the density of states): 35 s on 16 vCPUs (AMD EPYC)."]}}